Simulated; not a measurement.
{"formula": "NH5FeP3O10", "space_group": "C2/c", "property": "refractive index and optical absorption", "method": {"name": "r²SCAN+U by independent particles, moved to HSE06's gap, without excitons, local fields, phonons or spin–orbit coupling", "program": "dft", "known_error": "We have no test on magnets, and in our tests on 54 other crystals with direct gaps over 1.2 eV, it missed the refractive index measured below the gap by 3% on average."}, "notes": ["In a magnet one shift for all transitions is crude, and those within an ion's own shell, which colour many such crystals, are missing.", "The onsets share the error of HSE06's gap. In our tests on 44 magnetic insulators of 3d metals, HSE06 missed the measured gap, mostly an edge of absorption, by 0.7 eV on average, and was usually too wide.", "Coordinates of k are in the reciprocal axes of the conventional cell.", "The remaining notes are on the crystal's structure and ground state.", "In our tests on oxides, the gap in r²SCAN with a U missed measured ones by 0.5 eV on average, and was about as often too wide as too narrow.", "r²SCAN+U can choose the wrong magnetic order, or give one to a crystal that really has none."], "values": {"refractive_index_at_long_wavelengths": 1.6, "electronic_permittivity": 2.55, "refractive_index_at_589_nm": 1.62, "refractive_index_at_589_nm_by_polarisation": {"along a": 1.59, "along b": 1.62, "perpendicular to the ab plane": 1.65}, "birefringence_at_long_wavelengths": 0.051, "birefringence_at_589_nm": 0.059, "abbe_number": 35, "onset_of_direct_absorption_at_1_per_μm_eV": 4.23, "onset_above_band_gap_eV": 0.05, "onset_of_direct_absorption_at_10_per_μm_eV": 4.41, "direct_absorption_at_589_nm_per_μm": 0, "efficiency_of_an_ideal_solar_cell_0.5_μm_thick_by_direct_absorption_percent": 0.0}, "structure": {"cell": {"a": 12.204, "b": 8.275, "c": 9.579, "beta": 113.39}, "sites": [["N", "4e", 0, 0.5508, 0.25], ["H", "4c", 0.25, 0.25, 0], ["H", "8f", 0.0092, 0.4771, 0.3392], ["H", "8f", 0.0754, 0.3778, 0.78], ["Fe", "4d", 0.25, 0.25, 0.5], ["P", "4e", 0, 0.1183, 0.25], ["P", "8f", 0.2125, 0.0728, 0.7934], ["O", "8f", 0.0736, 0.2139, 0.3887], ["O", "8f", 0.0812, 0.004, 0.1995], ["O", "8f", 0.1877, 0.2221, 0.8704], ["O", "8f", 0.2121, 0.4474, 0.5945], ["O", "8f", 0.2402, 0.3877, 0.3252]], "relaxed_in": "r²SCAN+U (U = 2.5 eV on Fe)", "starting_structure": "a calculated one from the Materials Project"}, "ground_state": {"method": "r²SCAN+U", "program": "dft", "energy_above_hull_meV_per_atom": 0, "magnetic_order": "antiferromagnetic"}, "notes_on_the_results": {"notes": ["Every transition is moved up by 1.16 eV, which makes the least direct gap 4.20 eV, as in HSE06. The band gap in HSE06 is 4.18 eV, and without phonons nothing is absorbed between the two.", "The transition across r²SCAN+U's least direct gap, at the zone-boundary point k = (1, 0, 0), is forbidden or nearly so: its Kane energy 2|p|²/m is under 0.01 eV. No transition at that point up to 3.0 eV higher has a mean Kane energy of 1 eV.", "The polarisations' onsets lie close together: their spread, from where one reaches 1 per μm to where all do, is 0.04 eV.", "Up to 11 eV, the mean ε₂, smoothed, has peaks of 0.94 at 4.5 eV, 1.3 at 5.4 eV and 0.93 at 6.2 eV."]}, "run_times": {"this_property": ["HSE06 single point with band energies (40 atoms, 12 k-points, bands at 5 k-points, spin-polarised): 74 s on 16 vCPUs (AMD EPYC).", "r²SCAN+U single point with independent-particle optics, 2 runs (40 atoms, 84 k-points, spin-polarised): 82 s (1 k-point for the optics, 68 empty bands) and 36 min (113 empty bands) on 16 vCPUs (AMD EPYC).", "Together these used 10 vCPU-hours."]}}